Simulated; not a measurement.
{"material": "amorphous Ta₇₀Si₃₀ oxide", "nominal_atomic_percent": {"O": 70.15, "Si": 8.96, "Ta": 20.9}, "how_its_cells_were_made": "The learned potential PET-MAD-S 1.6 cooled 6 melts of about 100 atoms (starting temperature 4300 to 4500 K) at 95 to 99 K/ps, with its pressure corrected to DFT's, to 45% of their starting temperature, and then to 300 K in a few ps. VASP, in r²SCAN+rVV10 without spin, then relaxed each glass's atoms and volume at 0 K. Springs kept the hot anions from pairing. So fast a quench leaves more disorder than a real glass has, and the composition may really crystallise or unmix.", "cell": "Number 4 of 6. One cell's values scatter about the glass's.", "atoms_in_the_cell": {"O": 73, "Si": 9, "Ta": 22}, "structure": {"method": "A learned potential's quench, last relaxed in r²SCAN+rVV10 by our DFT code.", "cubic_cell_side_angstrom": 11.455, "positions_angstrom": {"O": [[5.01, 2.12, 11.15], [7.91, 1.37, 6.51], [3.69, 9.46, 7.11], [5.99, 3.54, 6.63], [4.44, 0.3, 3.16], [10.29, 4.66, 3.95], [4.21, 7.99, 4.9], [9.88, 4.83, 1.36], [1.84, 0.84, 4.05], [6.48, 9.75, 2.93], [6.43, 2.11, 4.33], [0.78, 4.19, 8.88], [8.86, 1.78, 0.57], [5.44, 4.5, 3.83], [8.86, 10.71, 11.2], [2.18, 11.43, 1.25], [1.15, 9.74, 10.48], [11.42, 6.02, 11.02], [2.56, 10.01, 4.84], [7.82, 6.66, 7.51], [5.5, 10.34, 8.85], [0.65, 3.15, 5.2], [0.53, 7.65, 8.74], [0.04, 5.71, 6.52], [4.78, 7.55, 0.48], [3.04, 3.18, 3.75], [6.07, 7.28, 2.93], [8.59, 6.45, 2.97], [4.12, 1.69, 5.82], [9.46, 9.05, 2.54], [11.43, 7.65, 4.31], [5.64, 3.14, 1.94], [10.27, 3.7, 10.49], [9.89, 7.96, 6.82], [3.57, 5.83, 2.97], [8.06, 8.84, 9.08], [3.5, 5.7, 8.77], [8.7, 4.4, 5.94], [7.94, 8.33, 4.99], [0.43, 9.64, 6.47], [2.49, 7.13, 10.76], [8.24, 11.38, 4.29], [7.58, 4.31, 8.7], [7.97, 3.87, 2.95], [0.73, 8.09, 1.3], [6.07, 6.04, 5.69], [8.77, 5.84, 10.61], [5.89, 11.38, 5.52], [6.83, 0.94, 2.01], [4.27, 4.82, 11.38], [8.61, 10.35, 6.76], [6.21, 6.06, 10.06], [10.2, 8.31, 10.98], [7.2, 3.86, 11.28], [10.46, 2.99, 7.33], [11.15, 0.41, 0.22], [3.2, 3.02, 9.69], [2.74, 3.72, 6.65], [10.39, 0.42, 5.55], [7.33, 8.47, 0.86], [2.94, 3.08, 1.03], [5.37, 1.39, 8.3], [3.73, 9.32, 2.34], [0.91, 1.45, 9.59], [4.63, 8.0, 9.11], [0.54, 10.31, 3.43], [1.53, 0.88, 6.53], [9.71, 1.23, 9.6], [5.24, 10.43, 0.11], [6.9, 0.81, 10.55], [6.17, 8.67, 6.99], [3.25, 0.27, 10.18], [2.07, 7.63, 6.2]], "Si": [[8.78, 0.19, 5.82], [9.65, 0.69, 11.14], [7.43, 5.01, 10.16], [10.1, 5.12, 11.25], [3.1, 8.78, 5.77], [5.0, 9.08, 7.98], [9.2, 4.95, 2.81], [3.85, 3.27, 11.15], [6.5, 3.37, 3.35]], "Ta": [[2.83, 10.92, 2.96], [7.88, 8.19, 3.2], [7.26, 4.98, 6.91], [6.43, 0.11, 3.72], [2.54, 4.2, 8.41], [4.38, 6.59, 10.34], [0.67, 11.1, 5.39], [8.53, 8.94, 10.88], [0.26, 7.66, 6.91], [10.7, 4.22, 5.78], [2.4, 2.23, 5.39], [0.75, 7.75, 10.78], [8.08, 8.54, 7.13], [10.95, 2.61, 9.1], [5.95, 1.65, 6.52], [11.29, 8.67, 2.86], [6.96, 2.07, 0.49], [5.35, 9.09, 1.33], [3.87, 4.05, 2.43], [5.13, 0.36, 9.92], [5.03, 6.47, 4.2], [1.46, 0.04, 10.92]]}}, "density": {"method": "The volume that VASP's r²SCAN+rVV10 gave after the learned potential's quench.", "known_error": "It was 4% from the measured density (root mean square) in 45 oxide glasses and dense films.", "g_per_cm3": 5.97}, "thermal_conductivity": {"method": "Calculated by the harmonic theory of Allen and Feldman, in r²SCAN+rVV10 without spin, by our plane-wave PAW DFT code. That relaxed the cell's atoms again at its volume, to 0.003 eV/Å, and found its force constants by perturbation theory, at 500 eV and Γ. They were interpolated to 4×4×4 wavevectors, with the long-ranged forces of the Born charges. A mode's diffusivity sums its couplings to the others by the heat flux, and we gave that sum's delta function a Gaussian's standard deviation of 1.1 meV, which is four spacings of the lower half of the modes. The modes have Bose–Einstein statistics, and the structure is frozen at every temperature. Anharmonicity, the long free paths of sound waves, any electrons' heat and a film's interfaces are left out.", "known_error": "It usually reads low, and it failed its check on films. For about 55 bulk oxide glasses at room temperature, it gave a median 0.8 of the measured value, and 0.65 to 1.1 for eight in ten. About a quarter of those were measured as diffusivities, which we multiplied by our own heat capacities. For 19 oxide and nitride films the median was 0.8 too, but that range was 0.5 to 1.6, and it predicted the changes between one laboratory's films no better than assuming none. In–Zn and In–Ga–Zn oxides read 0.45 to 0.75, and no oxide of Hf or Zr could be checked. Other temperatures are nearly unchecked, and the cold values can be much lower still, as Si₃N₄'s was at 100 K.", "cautions": ["Some of these results are doubtful; see the notes after them."], "at_300_k_w_per_m_k": 0.67, "along_x_y_and_z_at_300_k_w_per_m_k": [0.717, 0.615, 0.68], "by_temperature_w_per_m_k": {"100 K": 0.376, "150 K": 0.49, "200 K": 0.568, "250 K": 0.626, "300 K": 0.67, "400 K": 0.734, "500 K": 0.774, "600 K": 0.8}, "notes_on_the_results": {"cautions": ["In this cell, halving or doubling the Gaussian changes the value at 100 K by 13%."]}}, "dielectric_response": {"method": "Perturbation theory in r²SCAN+rVV10 by our DFT code, on a shifted 2×2×2 mesh, with the ions' part from the harmonic modes at Γ. One soft mode can dominate that part in a cell.", "known_error": "These weren't themselves checked against measurements. In 356 oxide cells both constants were a median 2% above those of a method in VASP, whose static constant erred by about 25% against measured oxides. That one was 1.6 to 1.8 times too high for five of nine films with much La or Zr, and only 0.4 to 0.6 of the four highest measured constants, those of Nb₂O₅, SrTa₂O₆, LaLuO₃ and a bismuth borate.", "electronic_dielectric_constant": 3.61, "static_dielectric_constant": 12.9, "mean_born_charges_e": {"O": -2.3, "Si": 3.92, "Ta": 6.04}}, "run_times": ["r²SCAN+rVV10 relaxation, perturbation theory with a field and Allen–Feldman sums in our DFT code (104 atoms): 604 s on 16 vCPUs (AMD EPYC)."]}